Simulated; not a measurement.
{"formula": "TiAu2", "space_group": "I4/mmm", "property": "relaxed structure and ground state", "method": {"name": "vdW-DF3-opt2", "program": "VASP 6.6.1", "in_general": "The crystal is relaxed with density functional theory in VASP, a plane-wave PAW code, using vdW-DF3-opt2, a nonlocal van der Waals functional, with spin. DFT starts from a learned potential's guess (PET-MAD or PET-OMat) where that lies near the starting structure, and from the starting structure too where the guess goes far. A few collinear magnetic orders are tried wherever a moment survives, and the relaxation keeps the starting symmetry unless such an order lowers it. All this is at 0 K, for perfectly ordered crystals, without zero-point energy, spin–orbit coupling or a Hubbard U. VASP gives the energies, forces and stresses, and our own optimiser moves the atoms and the cell, with the stress corrected for the finite cutoff."}, "structure": {"cell": {"a": 3.436, "c": 8.537}, "sites": [["Ti", "2a", 0, 0, 0], ["Au", "4e", 0, 0, 0.3355]], "relaxed_in": "vdW-DF3-opt2", "starting_structure": "a calculated one from the Materials Project", "before_relaxation": {"space_group": "I4/mmm", "cell": {"a": 3.437, "c": 8.579}, "sites": [["Ti", "2a", 0, 0, 0], ["Au", "4e", 0, 0, 0.3356]]}}, "values": {"volume_Å3_per_atom": 16.79, "density_g_per_cm3": 14.56, "formation_energy_eV_per_atom": -0.471, "band_gap_eV": 0.0, "magnetic_order": "antiferromagnetic", "net_spin_moment_μB_per_formula_unit": 0.0, "largest_atomic_spin_moment_μB": 0.4}, "notes_on_the_results": {"notes": ["Relaxed TiAu₂: space group I4/mmm, 3 atoms in the primitive cell, 16.79 Å³ per atom, 14.56 g/cm³", "Neighbours: Ti has 10 Au (8 at 2.81 and 2 at 2.86 Å) and 4 Ti at 3.44 Å. Au has 5 Ti (4 at 2.81 and 1 at 2.86 Å) and 5 Au (1 at 2.81 and 4 at 2.83 Å).", "Formation energy: −0.471 eV per atom, from ω-Ti (space group P6/mmm; vdW-DF3-opt2 puts this form 12 meV per atom lower than hcp Ti) and fcc Au (space group Fm-3m).", "Magnetism: antiferromagnetic, with no net moment. Spins are parallel out to 4.86 Å, and opposed in all of the Ti–Ti pairs at 4.91 Å and in none at 6.87 Å. The spins form alternating (001) layers, 4.3 Å apart. The moments within atomic spheres, whose radii are about 0.4 of each atom's shortest bond and so grow with it, are Ti ±0.40 μB. DFT often gives a metal weak moments that the real one lacks, so these may not be real.", "This is the lowest state found from five collinear starts. On the structure relaxed from parallel spins, rougher runs with fewer k-points give the states these energies in meV per Ti, by the share of Ti–Ti pairs that are opposed: this order (none at 3.44 Å, none at 4.86 Å and all at 4.91 Å), −7.7; parallel (0.3 μB on Ti), 0; half at 3.44 Å, all at 4.86 Å and half at 4.91 Å (0.2 μB on Ti), +4.0; no moments, +6.8. With each relaxed and with the full k-points, this state lies 7.9 meV per Ti below parallel spins.", "Band gap (vdW-DF3-opt2): none, so it is a metal. The density of states at the Fermi level, averaged over about 0.1 eV, is 0.50 per eV per atom."]}, "run_times": {"this_calculation": ["VASP, vdW-DF3-opt2 single point, 8 runs: from 25 s (3 atoms, 128 k-points, spin-polarised, light settings) to 4.2 min (6 atoms, 1,152 k-points, spin-polarised) on 16 vCPUs, summing to 12 min.", "The learned potential PET-OMat, finite-difference Hessian to precondition DFT's relaxation, 3 runs: from 10 s to 14 s (both of those: 3 atoms) on 4 vCPUs (AMD EPYC), summing to 34 s.", "VASP, vdW-DF3-opt2 relaxation, 3 runs (spin-polarised, 3 steps): from 1.8 min (3 atoms, 400 k-points) to 6.0 min (6 atoms, 1,152 k-points) on 16 vCPUs (AMD EPYC), summing to 12 min.", "VASP, vdW-DF3-opt2 single point with band energies (6 atoms, 1,152 k-points, bands at 130 k-points, spin-polarised): 4.5 min on 16 vCPUs (Intel Xeon).", "Together these used 7.7 vCPU-hours."]}}